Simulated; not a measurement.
{"formula": "ScSi2", "space_group": "C2/m", "property": "Bader charges", "method": {"name": "r²SCAN, with Bader's analysis of the density", "program": "our DFT code", "known_error": "In our tests on over 100 crystals, our DFT code's and VASP's mean charges of an element differed by 0.01 e in the median, and by about 0.3 e at most, in perchlorates, where our DFT code's match a calculation with all the electrons."}, "notes": ["Sites are numbered by element in the order of the structure's list, and are given only where an element's atoms differ by 0.05 e or more.", "A Bader charge is not an oxidation state: in a salt it's usually smaller, and in an alloy it also counts how the atoms share the space.", "Our own script averages the atoms' charges, and gives any maximum of the density on a bond between two like atoms of a non-metal or metalloid to those atoms.", "Electrons between the atoms, as in an electride, count as an atom's unless the density has a maximum there."], "caution": "The crystal's structure or ground state is in some doubt; see the notes after the results.", "values": {"mean_charges_e": {"Sc": 1.47, "Si": -0.74}, "charges_of_unlike_sites_e": {"Si1": -0.49, "Si2": -0.98}, "mean_basin_volumes_Å3": {"Sc": 11.6, "Si": 20.4}}, "structure": {"cell": {"a": 9.714, "b": 3.782, "c": 5.874, "beta": 103.99}, "sites": [["Sc", "4i", 0.1701, 0, 0.2128], ["Si", "4i", 0.1075, 0, 0.6525], ["Si", "4i", 0.4436, 0, 0.1503]], "relaxed_in": "r²SCAN", "starting_structure": "a calculated one from the Alexandria database"}, "ground_state": {"method": "r²SCAN", "program": "our DFT code", "energy_above_hull_meV_per_atom": 103, "magnetic_order": "none"}, "notes_on_the_results": {"notes": ["The remaining notes are on the crystal's structure and ground state.", "Another structure of this formula, one built by analogy with a form of ScGe₂, in space group Cmcm, lies 29 meV per atom below the crystal."]}, "run_times": {"this_property": ["Our DFT code, r²SCAN single point with Bader charges (6 atoms, 972 k-points): 31 s on 4 vCPUs (AMD EPYC)."]}}